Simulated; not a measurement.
{"formula": "BaCaCuO3", "space_group": "C2/m", "property": "effective masses", "method": {"name": "r²SCAN without spin–orbit coupling or phonons, as the bare bands' conductivity masses, averaged over each edge's carriers at 300 K", "program": "The DFT code and BoltzTraP2 26.3.1", "known_error": "We have no test on magnets, whose masses depend strongly on the functional."}, "notes": ["A carrier's mass is the harmonic mean over directions.", "The distance to the next band is the least at one k-point, among the states within 0.1 eV of the edge.", "The masses are averaged over magnetic domains.", "The moments are held in their order, which a real crystal may have lost at 300 K. Another order, even of nearly the same energy, can halve or double a heavy mass.", "Values are capped at 50 mₑ. A heavier mass is only rough, and the interpolation's noise can make it far too light.", "The remaining notes are on the crystal's structure and ground state.", "r²SCAN can choose the wrong magnetic order, or give one to a crystal that really has none."], "caution": "Some of these results are doubtful; see the notes after them.", "structure": {"cell": {"a": 12.998, "b": 3.91, "c": 7.148, "beta": 105.47}, "sites": [["Ba", "4i", 0.1447, 0, 0.0771], ["Ca", "4i", 0.1484, 0, 0.5685], ["Cu", "4i", 0.498, 0, 0.7137], ["O", "4i", 0.001, 0, 0.2859], ["O", "4i", 0.3418, 0, 0.6483], ["O", "4i", 0.3481, 0, 0.2024]], "relaxed_in": "r²SCAN", "starting_structure": "a calculated one from the Alexandria database"}, "values": {"electron_mass_mₑ": 1.9, "electron_masses_by_direction_mₑ": {"along b": 0.7, "normal to the bc plane": 5.9, "along c": "over 50"}, "electron_density_of_states_mass_mₑ": 6.2, "effective_density_of_conduction_states_at_300_K_per_cm3": 3.9e+20, "distance_to_the_next_conduction_band_of_its_spin_eV": 0.0, "hole_mass_mₑ": 0.79, "hole_masses_by_direction_mₑ": {"along b": 0.28, "at 7° from the normal to the bc plane": 5.1, "at 7° from c": "over 50"}, "hole_density_of_states_mass_mₑ": 3.5, "effective_density_of_valence_states_at_300_K_per_cm3": 1.6e+20, "distance_to_the_next_valence_band_of_its_spin_eV": 0.0}, "ground_state": {"method": "r²SCAN", "program": "dft", "energy_above_hull_meV_per_atom": 39, "magnetic_order": "antiferromagnetic"}, "notes_on_the_results": {"notes": ["Electrons: 0.70 mₑ along b, 5.94 normal to the bc plane and 98 along c, with a harmonic mean of 1.86. Their density-of-states mass, with all bands and valleys, is 6.22 mₑ. At the edge's own wavevector, the next band of its spin lies 0.07 eV higher. Among the states within 0.1 eV of the edge, that vertical distance falls to zero.", "Holes: 0.28 mₑ along b, 5.10 at 7° from the normal to the bc plane and 83 at 7° from c, with a harmonic mean of 0.79. Their density-of-states mass, with all bands and valleys, is 3.50 mₑ. At the edge's own wavevector, the next band of its spin lies 0.10 eV lower. Among the states within 0.1 eV of the edge, that vertical distance falls to zero.", "The gap of these bands, 1.09 eV, is well under HSE06's, 2.61, but HSE06 can overstate the gaps of such compounds, so either may be the nearer.", "The magnetic cell is twice as large as the crystal's primitive cell. That folds the bands, so the next band can be the same one, brought from another wavevector.", "The remaining notes are on the crystal's structure and ground state.", "Without a U, the gap in r²SCAN of a compound with moments on an open d shell can be several times too narrow."]}, "run_times": {"this_property": ["r²SCAN single point with band energies, 6 runs (24 atoms, 120 k-points, spin-polarised): from 40 s (bands at 1 k-point) to 96 s (bands at 320 k-points) on 16 vCPUs (AMD EPYC), summing to 7.4 min.", "BoltzTraP2, band interpolation and Boltzmann transport (24 atoms, 10 bands, 600 irreducible k-points): 7 s on 4 vCPUs (AMD EPYC).", "Together these used 2.0 vCPU-hours."]}}